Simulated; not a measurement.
{"material": "Ho on ZnTe(110)", "family": "semiconductors under one contact", "design": {"semiconductor": "ZnTe", "face": "(110)", "contact": "Ho"}, "name": "Ho on ZnTe(110)", "semiconductor": "ZnTe", "semiconductor_face": "(110)", "contact": "Ho", "contact_structure": "hcp", "contact_space_group": "P6_3/mmc", "spin": "none, so any magnetic order is left out", "terminating_element": null, "segregated_element": null, "method": "Periodic cells of alternating semiconductor and contact, each with two interfaces and its own orientation of the contact, which takes the strain. The learned potential PET-MAD chose each cell's endings and arrangement. Our DFT code then relaxed all but the semiconductor's middle in r²SCAN (PAW, 480 eV). A barrier joins r²SCAN's Fermi level to the bulk's HSE06 band edges through the electrostatic potential in that middle, with spin–orbit coupling in the valence edge. It and the interface energy are means of the cell's two interfaces. The interface energy is against the bulk semiconductor and the strained contact, whose strain energy is the learned potential's, at the chemical potentials given, which are in the middle of any range that is left free, and against the pure element for any added atoms. That with no reservoir has each cell at the potentials that favour it least, of those that the two crystals allow. A relaxation has settled once its forces are under 0.12 eV/Å and the next step promises under 0.03 eV, or once they are under 0.35 eV/Å and two steps have gained under 0.03 eV.", "check_against_measurements": {"summary": "The calculated electron barriers were compared with 84 published values, for cleanly laid metals and a few silicides on 16 semiconductors, and their difference between two semiconductors under one contact was 0.42 eV off (root mean square), or 0.38 eV without two partly finished cases. Diamond, SiC, GaN and ZnO were then set aside, as their barriers had been 0.6 to 1.2 eV off in separate checks of changing the contact, and on the other eleven it was 0.30 eV off, against 0.58 eV for predicting none, with barriers that were 0.16 eV too low on average, and nearly 0.4 eV on ZnS, ZnTe and CdTe. The difference between two contacts on one III–V crystal was worse than predicting none, and so was that between two nitrides or other such compounds on Si or Ge. On Ge, counting a later comparison, six of the seven contacts that were calculated under 0.35 eV measure 0.49 to 0.60. The ordered alloys, InAs, GaSb, AlSb, AlP, BP, BAs, BeTe, CdSe, the polar faces of CdS, compound contacts on any of these but Si and Ge, hole barriers, interface energies and the effect of changing the face are unchecked.", "properties": {"electron barrier": {"bar": "missed, with an error in a change of 0.42 eV, against a bar of 0.40 and 1.50 for predicting no change, once two partly finished cases are counted", "least_change_taken_as_resolved": "0.45 eV"}}, "failed": {"a barrier's change between two contacts on one III–V crystal": "an error in a change of 0.22 eV, against a bar of 0.40 and 0.17 for predicting no change", "a barrier's change between two nitrides or other such compounds on Si or Ge": "an error in a change of 0.36 eV, against a bar of 0.40 and 0.26 for predicting no change"}}, "known_limit": "Where our DFT code holds a lanthanide's 4f shell in the core, it uses pslibrary's PAW files with an added f projector. That projector was set by agreement with VASP, so a repeat in VASP isn't wholly independent.", "notes": ["the 4f electrons of Ho are held in the core, as for a trivalent atom", "every interface is clean and at 0 K; the search lets the outer 3 to 4 Å of each crystal mix, which for a reactive metal can take up most or all of the contact, as that may be only 11 Å thick", "the search is short and can miss the lowest arrangement, and the barriers have no image lowering or band bending", "the k-mesh is shifted to leave out the zone's centre, so states at a band's very edge aren't sampled; a negative barrier means that the Fermi level lies in the band, and its size is rough", "VASP supplied the band edges' small steps from the k-mesh to the true extrema, and the spin–orbit shift", "the learned potential was given Y in place of Ho"], "caution": "Some of these results are doubtful; see the notes after them.", "electron_barrier_eV": 0.48, "hole_barrier_eV": 1.48, "hse06_band_gap_eV": 1.96, "interface_energy_J_per_m2": -2.28, "interface_energy_with_no_reservoir_J_per_m2": -2.01, "values_are": "means over the cells", "cells_without_a_result": 0, "barrier_standard_error_eV": 0.27, "barrier_standard_error_is": "from the difference between a cell's two interfaces", "chemical_potentials_against_the_elements_eV": {"Zn": -0.57, "Te": -0.57, "Ho": 0.0}, "cells": [{"contact_face": "(10-10)", "contact_strains_percent": [3.8, -4.8], "area_angstrom2": 79.3, "formula": "Ho37Te45Zn38", "electron_barrier_eV": 0.42, "hole_barrier_eV": 1.54, "interface_energy_J_per_m2": -2.26, "rough_electron_barriers_at_the_semiconductors_upper_and_lower_faces_from_the_field_in_its_middle_eV": [0.74, 0.1], "k_mesh": [4, 4, 1], "largest_force_eV_per_angstrom": 0.047, "relaxation_settled": true, "thickest_mixed_layer_angstrom": 6.3, "contact_atoms": 37, "contact_atoms_over_3.6_angstrom_from_the_semiconductors": 8, "structure_from_the_learned_potential": {"lattice_angstrom": [[4.324, 6.115, 0.0], [-8.647, 6.115, 0.0], [-1.335, 2.523, 43.644]], "species": ["Ho", "Ho", "Ho", "Ho", "Zn", "Te", "Te", "Ho", "Ho", "Ho", "Te", "Zn", "Te", "Ho", "Ho", "Zn", "Te", "Ho", "Ho", "Te", "Ho", "Zn", "Te", "Ho", "Te", "Zn", "Te", "Zn", "Te", "Zn", "Te", "Zn", "Te", "Zn", "Zn", "Te", "Te", "Te", "Te", "Zn", "Zn", "Zn", "Te", "Te", "Te", "Zn", "Zn", "Zn", "Te", "Te", "Te", "Zn", "Zn", "Zn", "Te", "Te", "Te", "Zn", "Zn", "Zn", "Te", "Te", "Te", "Zn", "Zn", "Zn", "Te", "Te", "Te", "Zn", "Zn", "Zn", "Zn", "Zn", "Te", "Te", "Te", "Zn", "Zn", "Zn", "Te", "Te", "Zn", "Te", "Te", "Te", "Zn", "Te", "Ho", "Zn", "Ho", "Ho", "Zn", "Zn", "Te", "Ho", "Ho", "Te", "Te", "Te", "Ho", "Ho", "Ho", "Te", "Ho", "Ho", "Ho", "Ho", "Ho", "Ho", "Ho", "Ho", "Ho", "Ho", "Ho", "Ho", "Ho", "Ho", "Ho", "Ho"], "cartesian_positions_angstrom": [[-6.22, 7.42, -19.235], [-4.461, 10.576, -18.769], [-1.776, 4.504, -18.549], [0.252, 7.599, -18.495], [1.398, 2.695, -17.226], [-2.312, 9.103, -17.151], [-4.163, 5.941, -17.338], [1.139, 5.218, -16.212], [-6.928, 5.834, -16.109], [-1.055, 2.025, -16.079], [0.425, 8.029, -15.335], [1.212, 2.738, -14.572], [3.667, 5.317, -14.44], [-4.847, 8.568, -15.536], [-2.096, 6.336, -14.978], [-0.72, 4.058, -13.942], [-5.031, 6.093, -13.554], [-3.536, 3.517, -12.821], [-7.82, 7.005, -12.448], [-1.979, 8.253, -12.33], [1.878, 4.439, -12.16], [-1.136, 5.632, -12.145], [2.252, 7.442, -11.523], [-4.53, 7.629, -10.822], [-4.248, 10.802, -10.081], [1.509, 2.502, -10.008], [-4.209, 4.675, -9.792], [-2.071, 9.346, -9.77], [-0.104, 4.743, -9.716], [-2.068, 3.006, -9.506], [-6.502, 7.609, -7.621], [-4.323, 12.064, -7.652], [-2.158, 7.713, -7.665], [-4.288, 6.134, -7.488], [0.006, 6.158, -7.485], [2.206, 7.568, -7.459], [-4.324, 4.586, -5.405], [-4.324, 10.701, -5.405], [0.0, 4.586, -5.405], [-2.162, 9.172, -5.405], [-6.486, 9.172, -5.405], [-2.162, 3.057, -5.405], [-2.162, 7.643, -3.243], [-6.486, 7.643, -3.243], [-2.162, 1.529, -3.243], [-4.324, 6.115, -3.243], [-8.647, 6.115, -3.243], [0.0, 6.115, -3.243], [-4.324, 4.586, -1.081], [-4.324, 10.701, -1.081], [0.0, 4.586, -1.081], [-2.162, 9.172, -1.081], [-6.486, 9.172, -1.081], [-2.162, 3.057, -1.081], [-2.162, 7.643, 1.081], [-6.486, 7.643, 1.081], [-2.162, 1.529, 1.081], [-4.324, 6.115, 1.081], [-8.647, 6.115, 1.081], [0.0, 6.115, 1.081], [-4.324, 4.586, 3.243], [-4.324, 10.701, 3.243], [0.0, 4.586, 3.243], [-2.162, 9.172, 3.243], [-6.486, 9.172, 3.243], [-2.162, 3.057, 3.243], [-2.162, 7.643, 5.405], [-6.486, 7.643, 5.405], [-2.162, 1.529, 5.405], [-4.324, 6.115, 5.405], [-8.647, 6.115, 5.405], [0.0, 6.115, 5.405], [2.141, 3.121, 7.493], [-2.168, 3.086, 7.514], [-4.289, 10.641, 7.509], [-0.022, 4.611, 7.582], [-4.34, 4.548, 7.572], [-2.146, 9.08, 7.639], [-8.579, 6.179, 9.497], [-4.33, 6.143, 9.624], [-6.438, 7.721, 9.652], [-2.138, 1.553, 9.687], [0.019, 6.138, 9.712], [-2.16, 7.642, 9.98], [-4.428, 10.994, 11.809], [0.398, 4.278, 11.856], [-1.697, 2.538, 12.125], [-4.952, 5.063, 12.051], [-7.159, 7.397, 12.613], [-2.374, 5.096, 12.689], [-2.507, 8.916, 12.905], [2.115, 6.173, 13.584], [-3.574, 2.696, 13.818], [-0.997, 6.671, 14.001], [-5.056, 8.396, 14.622], [-0.9, 3.66, 14.779], [-3.622, 5.764, 15.178], [0.061, 0.87, 15.401], [1.451, 5.066, 16.284], [-1.787, 10.292, 15.736], [-0.165, 7.724, 16.417], [-6.358, 6.989, 17.392], [-4.386, 9.953, 17.316], [-2.342, 3.86, 17.664], [-3.034, 6.911, 18.663], [-1.349, 0.866, 18.302], [-5.328, 4.057, 18.702], [0.691, 3.808, 18.762], [-3.303, 2.414, 20.733], [-7.672, 5.489, 20.468], [-1.162, 5.463, 20.956], [-5.441, 8.485, 20.571], [-2.217, 8.61, 21.817], [2.131, 5.455, 21.595], [-4.405, 5.511, 21.902], [-0.134, 2.251, 21.713], [-0.095, 7.026, 23.812], [-4.362, 10.065, 23.786], [-2.215, 3.937, 23.967], [-6.658, 6.882, 23.876]]}, "structure_relaxed_in_r2scan": {"lattice_angstrom": [[4.324, 6.115, 0.0], [-8.647, 6.115, 0.0], [-1.331, 2.476, 43.361]], "species": ["Ho", "Ho", "Ho", "Ho", "Zn", "Te", "Te", "Ho", "Ho", "Ho", "Te", "Zn", "Te", "Ho", "Ho", "Zn", "Te", "Ho", "Ho", "Te", "Ho", "Zn", "Te", "Ho", "Te", "Zn", "Te", "Zn", "Te", "Zn", "Te", "Zn", "Te", "Zn", "Zn", "Te", "Te", "Te", "Te", "Zn", "Zn", "Zn", "Te", "Te", "Te", "Zn", "Zn", "Zn", "Te", "Te", "Te", "Zn", "Zn", "Zn", "Te", "Te", "Te", "Zn", "Zn", "Zn", "Te", "Te", "Te", "Zn", "Zn", "Zn", "Te", "Te", "Te", "Zn", "Zn", "Zn", "Zn", "Zn", "Te", "Te", "Te", "Zn", "Zn", "Zn", "Te", "Te", "Zn", "Te", "Te", "Te", "Zn", "Te", "Ho", "Zn", "Ho", "Ho", "Zn", "Zn", "Te", "Ho", "Ho", "Te", "Te", "Te", "Ho", "Ho", "Ho", "Te", "Ho", "Ho", "Ho", "Ho", "Ho", "Ho", "Ho", "Ho", "Ho", "Ho", "Ho", "Ho", "Ho", "Ho", "Ho", "Ho"], "cartesian_positions_angstrom": [[-6.255, 7.526, -19.153], [-4.567, 10.568, -18.59], [-1.83, 4.523, -18.507], [0.277, 7.642, -18.427], [1.569, 2.708, -17.041], [-2.342, 9.136, -17.085], [-4.144, 5.979, -17.306], [1.108, 5.244, -16.198], [-6.88, 5.88, -16.104], [-0.96, 2.043, -16.06], [0.512, 8.076, -15.352], [1.27, 2.741, -14.474], [3.642, 5.348, -14.497], [-4.781, 8.54, -15.307], [-2.041, 6.405, -14.967], [-0.668, 4.127, -14.002], [-5.066, 5.972, -13.575], [-3.443, 3.486, -12.866], [-7.853, 7.021, -12.476], [-1.925, 8.281, -12.339], [1.879, 4.465, -12.202], [-1.173, 5.597, -12.186], [2.264, 7.428, -11.47], [-4.551, 7.623, -11.053], [-4.277, 10.77, -10.094], [1.51, 2.463, -10.03], [-4.25, 4.731, -9.791], [-2.076, 9.349, -9.784], [-0.102, 4.702, -9.74], [-2.129, 3.046, -9.528], [-6.52, 7.616, -7.595], [-4.32, 12.069, -7.691], [-2.162, 7.715, -7.646], [-4.315, 6.151, -7.512], [-0.009, 6.15, -7.533], [2.192, 7.581, -7.465], [-4.324, 4.586, -5.405], [-4.324, 10.701, -5.405], [0.0, 4.586, -5.405], [-2.162, 9.172, -5.405], [-6.486, 9.172, -5.405], [-2.162, 3.057, -5.405], [-2.162, 7.643, -3.243], [-6.486, 7.643, -3.243], [-2.162, 1.529, -3.243], [-4.324, 6.115, -3.243], [-8.647, 6.115, -3.243], [0.0, 6.115, -3.243], [-4.324, 4.586, -1.081], [-4.324, 10.701, -1.081], [0.0, 4.586, -1.081], [-2.162, 9.172, -1.081], [-6.486, 9.172, -1.081], [-2.162, 3.057, -1.081], [-2.162, 7.643, 1.081], [-6.486, 7.643, 1.081], [-2.162, 1.529, 1.081], [-4.324, 6.115, 1.081], [-8.647, 6.115, 1.081], [0.0, 6.115, 1.081], [-4.324, 4.586, 3.243], [-4.324, 10.701, 3.243], [0.0, 4.586, 3.243], [-2.162, 9.172, 3.243], [-6.486, 9.172, 3.243], [-2.162, 3.057, 3.243], [-2.162, 7.643, 5.405], [-6.486, 7.643, 5.405], [-2.162, 1.529, 5.405], [-4.324, 6.115, 5.405], [-8.647, 6.115, 5.405], [0.0, 6.115, 5.405], [2.122, 3.134, 7.517], [-2.183, 3.077, 7.562], [-4.295, 10.646, 7.506], [-0.037, 4.627, 7.585], [-4.347, 4.562, 7.573], [-2.151, 9.068, 7.689], [-8.618, 6.16, 9.546], [-4.356, 6.152, 9.675], [-6.472, 7.712, 9.629], [-2.152, 1.553, 9.72], [0.012, 6.12, 9.795], [-2.163, 7.639, 9.974], [-4.428, 11.012, 11.857], [0.426, 4.276, 11.89], [-1.668, 2.544, 12.162], [-4.986, 5.166, 12.109], [-7.196, 7.427, 12.626], [-2.412, 5.031, 12.758], [-2.464, 8.922, 12.92], [2.079, 6.199, 13.615], [-3.554, 2.744, 13.867], [-1.019, 6.669, 13.972], [-5.024, 8.358, 14.619], [-0.928, 3.561, 14.815], [-3.556, 5.792, 15.248], [0.089, 0.79, 15.401], [1.444, 5.016, 16.247], [-1.702, 10.242, 15.7], [-0.11, 7.699, 16.391], [-6.334, 7.013, 17.356], [-4.36, 10.002, 17.251], [-2.292, 3.883, 17.712], [-3.05, 6.924, 18.645], [-1.317, 0.88, 18.243], [-5.306, 4.139, 18.633], [0.762, 3.741, 18.751], [-3.296, 2.434, 20.696], [-7.706, 5.499, 20.386], [-1.163, 5.411, 20.917], [-5.417, 8.52, 20.542], [-2.207, 8.634, 21.658], [2.129, 5.476, 21.541], [-4.431, 5.535, 21.814], [-0.121, 2.238, 21.629], [-0.153, 7.042, 23.661], [-4.322, 10.07, 23.587], [-2.213, 3.902, 23.836], [-6.704, 6.887, 23.687]]}}, {"contact_face": "(10-11)", "contact_strains_percent": [-4.1, -4.1], "area_angstrom2": 105.8, "formula": "Ho47Te57Zn54", "electron_barrier_eV": 0.54, "hole_barrier_eV": 1.41, "interface_energy_J_per_m2": -2.3, "rough_electron_barriers_at_the_semiconductors_upper_and_lower_faces_from_the_field_in_its_middle_eV": [0.11, 0.97], "depth_of_the_deepest_atom_whose_bonding_differs_from_the_bulks_angstrom": 4.5, "k_mesh": [4, 4, 1], "largest_force_eV_per_angstrom": 0.074, "relaxation_settled": true, "thickest_mixed_layer_angstrom": 8.2, "contact_atoms": 47, "contact_atoms_over_3.6_angstrom_from_the_semiconductors": 4, "structure_from_the_learned_potential": {"lattice_angstrom": [[8.647, 6.115, 0.0], [-8.647, 6.115, 0.0], [3.59, -3.207, 42.805]], "species": ["Ho", "Te", "Ho", "Ho", "Ho", "Ho", "Zn", "Ho", "Te", "Zn", "Te", "Ho", "Ho", "Ho", "Ho", "Te", "Zn", "Ho", "Zn", "Te", "Ho", "Te", "Te", "Te", "Zn", "Ho", "Te", "Ho", "Ho", "Zn", "Zn", "Zn", "Te", "Te", "Te", "Zn", "Te", "Zn", "Te", "Zn", "Zn", "Te", "Zn", "Zn", "Te", "Te", "Te", "Te", "Te", "Te", "Zn", "Zn", "Zn", "Zn", "Te", "Te", "Te", "Te", "Zn", "Zn", "Zn", "Zn", "Te", "Te", "Te", "Te", "Zn", "Zn", "Zn", "Zn", "Te", "Te", "Te", "Te", "Zn", "Zn", "Zn", "Zn", "Te", "Te", "Te", "Te", "Zn", "Zn", "Zn", "Zn", "Te", "Te", "Te", "Te", "Zn", "Zn", "Zn", "Zn", "Zn", "Zn", "Te", "Zn", "Te", "Zn", "Te", "Te", "Zn", "Zn", "Te", "Te", "Te", "Ho", "Te", "Ho", "Zn", "Te", "Zn", "Te", "Ho", "Te", "Te", "Ho", "Ho", "Ho", "Zn", "Ho", "Zn", "Te", "Te", "Ho", "Zn", "Zn", "Zn", "Zn", "Zn", "Te", "Zn", "Ho", "Ho", "Ho", "Ho", "Ho", "Ho", "Ho", "Te", "Ho", "Ho", "Ho", "Ho", "Ho", "Ho", "Ho", "Ho", "Ho", "Ho", "Ho", "Ho", "Ho", "Ho", "Ho", "Ho", "Ho"], "cartesian_positions_angstrom": [[-5.636, 5.554, -22.167], [-2.36, 4.413, -19.042], [2.205, 3.948, -19.172], [-5.423, 4.042, -18.931], [-0.421, 9.988, -18.517], [5.061, 4.507, -17.115], [2.69, 2.333, -16.747], [-0.096, 3.007, -17.002], [1.736, 8.453, -16.651], [7.706, 6.03, -16.505], [-2.032, 8.002, -16.485], [2.072, 5.372, -16.027], [-2.541, 5.066, -16.039], [-6.626, 5.608, -15.99], [4.332, 7.968, -15.033], [4.535, 5.079, -14.094], [1.481, 2.784, -14.433], [-4.364, 8.11, -14.175], [-0.055, 4.92, -14.27], [-1.509, 2.561, -14.258], [-0.072, 7.875, -14.048], [-0.215, 10.96, -14.047], [-4.538, 4.935, -13.889], [2.384, 8.081, -12.246], [2.026, 2.068, -12.208], [2.187, 5.016, -12.035], [-2.256, 7.805, -11.977], [-6.779, 5.367, -11.888], [-2.036, 4.763, -11.98], [-0.302, 1.776, -11.461], [-2.11, 2.586, -9.956], [2.221, 2.782, -9.886], [4.281, 4.684, -9.79], [-4.322, 4.621, -9.83], [0.091, 4.786, -9.768], [-2.263, 9.232, -9.74], [-0.016, 10.667, -9.692], [2.187, 9.101, -9.662], [-2.183, 7.673, -7.592], [-4.308, 6.096, -7.572], [4.336, 6.066, -7.569], [-6.476, 7.63, -7.577], [-0.018, 6.169, -7.523], [-8.62, 6.103, -7.534], [2.196, 7.612, -7.542], [6.491, 7.604, -7.55], [-4.324, 4.586, -5.405], [0.0, 10.701, -5.405], [0.0, 4.586, -5.405], [4.324, 4.586, -5.405], [-2.162, 9.172, -5.405], [2.162, 3.057, -5.405], [2.162, 9.172, -5.405], [-2.162, 3.057, -5.405], [-2.162, 7.643, -3.243], [2.162, 1.529, -3.243], [2.162, 7.643, -3.243], [-2.162, 1.529, -3.243], [-8.647, 6.115, -3.243], [4.324, 6.115, -3.243], [-4.324, 6.115, -3.243], [0.0, 6.115, -3.243], [0.0, 10.701, -1.081], [4.324, 4.586, -1.081], [-4.324, 4.586, -1.081], [0.0, 4.586, -1.081], [2.162, 3.057, -1.081], [-2.162, 3.057, -1.081], [-2.162, 9.172, -1.081], [2.162, 9.172, -1.081], [2.162, 1.529, 1.081], [-2.162, 1.529, 1.081], [-2.162, 7.643, 1.081], [2.162, 7.643, 1.081], [4.324, 6.115, 1.081], [0.0, 6.115, 1.081], [-8.647, 6.115, 1.081], [-4.324, 6.115, 1.081], [4.324, 4.586, 3.243], [0.0, 4.586, 3.243], [0.0, 10.701, 3.243], [-4.324, 4.586, 3.243], [-2.162, 3.057, 3.243], [2.162, 9.172, 3.243], [2.162, 3.057, 3.243], [-2.162, 9.172, 3.243], [-2.162, 1.529, 5.405], [2.162, 7.643, 5.405], [2.162, 1.529, 5.405], [-2.162, 7.643, 5.405], [0.0, 6.115, 5.405], [-4.324, 6.115, 5.405], [4.324, 6.115, 5.405], [0.0, 0.0, 5.405], [-2.24, 3.086, 7.412], [2.062, 2.964, 7.497], [-0.047, 10.722, 7.643], [-2.155, 9.02, 7.718], [4.312, 4.541, 7.569], [2.186, 9.264, 7.472], [-0.066, 4.656, 7.641], [-4.324, 4.701, 7.652], [4.538, 6.282, 9.52], [-8.573, 6.025, 9.833], [-2.083, 7.937, 10.139], [-2.073, 1.765, 9.825], [-6.465, 7.718, 9.864], [1.991, 4.676, 9.958], [2.174, 7.699, 9.631], [-2.323, 4.937, 9.984], [0.902, 8.25, 12.154], [4.438, 4.824, 11.813], [-4.533, 7.758, 11.86], [-0.013, 11.235, 12.389], [0.041, 2.072, 12.192], [-0.046, 5.098, 11.995], [-4.421, 4.721, 12.059], [3.971, 7.843, 12.158], [2.257, 10.177, 14.333], [-2.09, 9.011, 13.156], [-4.063, 6.866, 14.159], [2.291, 5.027, 14.06], [0.252, 7.63, 14.41], [-7.76, 8.826, 15.156], [-2.404, 1.894, 13.99], [8.187, 6.164, 15.361], [3.059, 7.494, 15.096], [5.064, 6.097, 15.717], [-4.556, 5.478, 16.226], [0.65, 6.34, 16.358], [-0.001, 9.408, 16.27], [-4.076, 9.58, 15.566], [2.209, 8.4, 17.16], [-2.206, 7.335, 16.57], [5.207, 8.57, 17.083], [-5.817, 8.009, 17.51], [-1.807, 4.852, 14.467], [-0.086, 7.876, 18.999], [-2.187, 10.78, 17.967], [3.144, 5.636, 17.912], [-0.367, 1.116, 18.325], [1.658, 10.971, 18.232], [-3.64, 5.303, 18.941], [3.191, 8.517, 20.29], [0.574, 8.127, 22.304], [-0.324, 4.276, 18.032], [1.322, 2.187, 20.822], [-3.585, 8.532, 20.482], [-5.533, 5.711, 21.722], [8.276, 5.158, 21.047], [-1.51, 5.526, 21.213], [1.726, 5.276, 21.146], [4.843, 5.603, 21.342], [-3.911, 3.51, 23.541], [1.121, 10.417, 24.425], [-0.414, 4.004, 24.054], [3.414, 3.277, 23.967], [-1.976, 9.82, 23.704]]}, "structure_relaxed_in_r2scan": {"lattice_angstrom": [[8.647, 6.115, 0.0], [-8.647, 6.115, 0.0], [3.607, -3.124, 42.154]], "species": ["Ho", "Te", "Ho", "Ho", "Ho", "Ho", "Zn", "Ho", "Te", "Zn", "Te", "Ho", "Ho", "Ho", "Ho", "Te", "Zn", "Ho", "Zn", "Te", "Ho", "Te", "Te", "Te", "Zn", "Ho", "Te", "Ho", "Ho", "Zn", "Zn", "Zn", "Te", "Te", "Te", "Zn", "Te", "Zn", "Te", "Zn", "Zn", "Te", "Zn", "Zn", "Te", "Te", "Te", "Te", "Te", "Te", "Zn", "Zn", "Zn", "Zn", "Te", "Te", "Te", "Te", "Zn", "Zn", "Zn", "Zn", "Te", "Te", "Te", "Te", "Zn", "Zn", "Zn", "Zn", "Te", "Te", "Te", "Te", "Zn", "Zn", "Zn", "Zn", "Te", "Te", "Te", "Te", "Zn", "Zn", "Zn", "Zn", "Te", "Te", "Te", "Te", "Zn", "Zn", "Zn", "Zn", "Zn", "Zn", "Te", "Zn", "Te", "Zn", "Te", "Te", "Zn", "Zn", "Te", "Te", "Te", "Ho", "Te", "Ho", "Zn", "Te", "Zn", "Te", "Ho", "Te", "Te", "Ho", "Ho", "Ho", "Zn", "Ho", "Zn", "Te", "Te", "Ho", "Zn", "Zn", "Zn", "Zn", "Zn", "Te", "Zn", "Ho", "Ho", "Ho", "Ho", "Ho", "Ho", "Ho", "Te", "Ho", "Ho", "Ho", "Ho", "Ho", "Ho", "Ho", "Ho", "Ho", "Ho", "Ho", "Ho", "Ho", "Ho", "Ho", "Ho", "Ho"], "cartesian_positions_angstrom": [[-5.866, 5.185, -22.142], [-2.398, 4.318, -18.753], [2.316, 3.806, -19.18], [-5.442, 4.075, -19.04], [-0.079, 9.879, -18.5], [6.518, 5.371, -15.861], [2.767, 2.196, -16.642], [0.036, 2.974, -17.136], [2.129, 8.334, -16.583], [7.56, 6.502, -18.319], [-1.931, 8.265, -16.343], [2.569, 5.229, -16.144], [-2.53, 5.215, -15.855], [-6.582, 5.541, -15.999], [3.964, 7.987, -14.143], [4.546, 5.017, -13.681], [1.497, 2.783, -14.492], [-4.323, 8.123, -14.07], [0.065, 4.938, -14.468], [-1.836, 2.301, -14.87], [0.01, 7.733, -14.085], [-0.007, 10.828, -13.901], [-4.568, 4.969, -13.73], [2.09, 7.974, -11.836], [1.975, 2.017, -12.282], [2.042, 4.934, -12.053], [-2.164, 7.728, -11.945], [-6.752, 5.41, -11.722], [-1.913, 4.728, -12.145], [-0.402, 1.87, -11.782], [-2.166, 2.566, -10.096], [2.223, 2.651, -9.924], [4.201, 4.609, -9.752], [-4.32, 4.643, -9.79], [0.025, 4.627, -9.758], [-2.302, 9.216, -9.771], [-0.086, 10.733, -9.625], [2.138, 9.254, -9.449], [-2.197, 7.673, -7.584], [-4.324, 6.107, -7.579], [4.332, 6.058, -7.599], [-6.494, 7.622, -7.547], [-0.056, 6.139, -7.583], [-8.685, 6.168, -7.51], [2.159, 7.586, -7.488], [6.445, 7.663, -7.611], [-4.324, 4.586, -5.405], [0.0, 10.701, -5.405], [0.0, 4.586, -5.405], [4.324, 4.586, -5.405], [-2.162, 9.172, -5.405], [2.162, 3.057, -5.405], [2.162, 9.172, -5.405], [-2.162, 3.057, -5.405], [-2.162, 7.643, -3.243], [2.162, 1.529, -3.243], [2.162, 7.643, -3.243], [-2.162, 1.529, -3.243], [-8.647, 6.115, -3.243], [4.324, 6.115, -3.243], [-4.324, 6.115, -3.243], [0.0, 6.115, -3.243], [0.0, 10.701, -1.081], [4.324, 4.586, -1.081], [-4.324, 4.586, -1.081], [0.0, 4.586, -1.081], [2.162, 3.057, -1.081], [-2.162, 3.057, -1.081], [-2.162, 9.172, -1.081], [2.162, 9.172, -1.081], [2.162, 1.529, 1.081], [-2.162, 1.529, 1.081], [-2.162, 7.643, 1.081], [2.162, 7.643, 1.081], [4.324, 6.115, 1.081], [0.0, 6.115, 1.081], [-8.647, 6.115, 1.081], [-4.324, 6.115, 1.081], [4.324, 4.586, 3.243], [0.0, 4.586, 3.243], [0.0, 10.701, 3.243], [-4.324, 4.586, 3.243], [-2.162, 3.057, 3.243], [2.162, 9.172, 3.243], [2.162, 3.057, 3.243], [-2.162, 9.172, 3.243], [-2.162, 1.529, 5.405], [2.162, 7.643, 5.405], [2.162, 1.529, 5.405], [-2.162, 7.643, 5.405], [0.0, 6.115, 5.405], [-4.324, 6.115, 5.405], [4.324, 6.115, 5.405], [0.0, 0.0, 5.405], [-2.244, 3.13, 7.408], [2.104, 2.997, 7.509], [0.004, 10.691, 7.618], [-2.13, 9.025, 7.755], [4.363, 4.565, 7.545], [2.274, 9.275, 7.498], [-0.05, 4.666, 7.631], [-4.293, 4.757, 7.676], [4.546, 6.339, 9.473], [-8.554, 6.095, 9.747], [-2.073, 7.872, 10.135], [-2.013, 1.764, 9.742], [-6.416, 7.713, 9.82], [1.967, 4.654, 9.984], [2.178, 7.681, 9.617], [-2.135, 4.845, 10.07], [0.859, 8.64, 11.943], [4.468, 4.795, 11.692], [-4.485, 7.644, 11.831], [-0.026, 11.256, 12.308], [0.116, 2.143, 12.069], [0.011, 5.206, 12.07], [-4.356, 4.619, 12.067], [3.718, 7.738, 12.289], [2.212, 10.028, 14.357], [-2.071, 9.019, 13.152], [-4.051, 6.845, 14.118], [2.395, 4.763, 13.924], [0.418, 7.451, 14.041], [-7.938, 8.838, 15.062], [-2.39, 1.81, 13.734], [8.233, 6.093, 15.189], [2.854, 7.239, 15.091], [5.111, 6.014, 15.471], [-4.686, 5.435, 16.119], [0.582, 6.46, 16.25], [-0.092, 9.237, 16.115], [-4.016, 9.513, 15.486], [2.141, 8.251, 17.221], [-2.272, 7.166, 16.533], [5.04, 8.543, 16.678], [-5.891, 7.901, 17.175], [-1.923, 4.739, 14.292], [-0.217, 7.959, 19.043], [-2.135, 10.654, 17.777], [3.184, 5.523, 17.701], [-0.229, 0.941, 18.158], [1.707, 10.852, 18.031], [-3.744, 4.984, 18.786], [3.059, 8.361, 20.234], [0.432, 7.978, 22.601], [-0.344, 4.177, 17.714], [1.276, 2.345, 20.531], [-3.648, 8.198, 19.967], [-5.604, 5.528, 21.527], [8.401, 5.191, 20.877], [-1.372, 5.194, 20.751], [1.639, 5.451, 20.768], [4.718, 5.32, 20.792], [-3.503, 3.566, 22.913], [0.082, 10.861, 24.611], [-0.248, 4.165, 23.677], [3.436, 3.224, 23.695], [-2.261, 9.86, 22.814]]}}], "notes_on_the_results": {"notes": ["in cell 1 the two interfaces together are rich in the semiconductor's anions, as the search could choose among a face's endings and add atoms; a real contact with fewer to draw on could have another barrier", "at electron barriers under 0.19 eV the Fermi level is inside r²SCAN's own conduction band, whose electrons may hold the barrier up", "in all of its cells the two crystals have mixed, so the interface isn't abrupt: the barrier there is that of the mixed layer found, and not of the contact's own crystal and face, and the interface energy includes the heat of that reaction, as far as this thin cell and short search let it go", "the search could add or remove atoms at the chemical potentials given, as if from a reservoir, and the interface energy includes what that gained; had the two crystals been their only source, with pure elements left over, the same cells would give −2.01 J/m², or less if those elements reacted in turn", "the calculated gap is 0.2 to 0.4 eV narrower than the measured one"]}, "run_times": ["structure search with the learned potential PET-MAD, 3 runs (120 to 161 atoms): 476 to 769 s each on 16 vCPUs (AMD EPYC, Intel Xeon).", "r²SCAN relaxation in our DFT code (120 atoms): 271 s on 16 vCPUs (AMD EPYC).", "r²SCAN single point in our DFT code (120 atoms): 1,175 s on 60 vCPUs (Intel Xeon).", "r²SCAN relaxation in our DFT code (158 atoms): 1,754 s on 60 vCPUs (AMD EPYC).", "r²SCAN single point in our DFT code (158 atoms): 273 s on 60 vCPUs (AMD EPYC)."]}